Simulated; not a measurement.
{"formula": "ZrSiO4", "space_group": "I4_1/amd", "property": "a dopant's or impurity's charge states, levels and formation energy", "of": {"defect": "interstitial As"}, "series": ["Guests between the atoms in ZrSiO4 (I4_1/amd)", "As between the atoms in different crystals"], "results": {"r²SCAN": {"method": {"name": "r²SCAN supercell at one k-point, searched from several starting structures in PBEsol, corrected for its size, and set against HSE06's band edges, with the energies of the states that are stable or nearly so from a larger supercell of 252 atoms", "program": "VASP 6.6.1 for the supercells and the alignment of the band edges, and our DFT code for the host's permittivities, gap in HSE06 and competing phases, with our own scripts for the search, the relaxations and the size correction", "known_error": "As it's run here, against 10 measured levels of interstitials (all in Si or Ge), this method was 0.08 eV off on average, or 7% of the gap (18% at worst), where guessing mid-gap is 27% off. Any that it didn't find in the gap (2) count as at its edge. That passed our mark. The tests of the method as it's run here weren't blind: the calculation, and our rules for which values count, were refined after results on those cases had been seen, though nothing was fitted to them. Formation energies were checked only for 8 interstitial 3d metals in Si, and were 0.43 eV (16%) from measured ones on average, and mostly too low.", "formation_energies": "They are VASP's, all lowered by 0.12 eV, which is our DFT code's difference from it on single points at a charge of +3, each with its own elements. That is because VASP's PAW files here are lighter. At a charge of +5 the shifted energy still lies about 0.15 eV above our DFT code's."}, "values": {"host_band_gap_in_HSE06_eV": 6.45, "stable_charges": [5, 3, 1, -1, -3], "further_charges_may_be_stable": true, "transition_levels": [{"charges": "+5/+3", "above_valence_band_eV": 1.7, "below_conduction_band_eV": 4.74}, {"charges": "+3/+1", "above_valence_band_eV": 3.65, "below_conduction_band_eV": 2.8}, {"charges": "+1/-1", "above_valence_band_eV": 3.97, "below_conduction_band_eV": 2.48}, {"charges": "-1/-3", "above_valence_band_eV": 5.03, "below_conduction_band_eV": 1.42}], "formation_energy_with_fermi_level_at_valence_band_top_eV": {"+5": -6.34, "+4": -4.31, "+3": -2.94, "+2": 1.07, "+1": 4.36, "0": 8.37, "-1": 12.3, "-2": 17.59, "-3": 22.36, "-4": 29.0, "-5": 35.93}, "formation_energy_with_fermi_level_in_mid_gap_eV": 6.74, "growth_for_these_energies": {"favours_the_defect": "most", "chemical_potentials_from_elements_at_0_K_eV": {"As": 0.0}, "in_equilibrium_with": ["elemental As"]}, "capture_of_a_carrier": {"charge_before": 1, "captures": "hole", "zero_phonon_line_eV": 3.29, "relaxation_energy_eV": 1.54, "mean_phonon_energy_meV": null, "huang_rhys_factor": null, "classical_barrier_to_nonradiative_capture_eV": null, "emission_peak_if_radiative_eV": 1.75, "emission_width_at_300_K_eV": 0.78}}, "bader_charges": {"method": "Bader's partition of r²SCAN's density in our DFT code, on VASP's structures and spins, in units of e. They are usually much smaller than formal charges.", "by_the_cell's_charge": {"+3": {"guest": 1.95, "nearest_neighbours": [{"element": "O", "count": 3, "mean_charge": -1.45, "in_the_perfect_crystal": -1.52}]}, "+1": {"guest": 0.57, "nearest_neighbours": [{"element": "Si", "count": 1, "mean_charge": 3.26, "in_the_perfect_crystal": 3.32}, {"element": "O", "count": 4, "mean_charge": -1.45, "in_the_perfect_crystal": -1.52}]}, "−1": {"guest": -0.48, "nearest_neighbours": [{"element": "Si", "count": 1, "mean_charge": 3.23, "in_the_perfect_crystal": 3.32}, {"element": "O", "count": 2, "mean_charge": -1.42, "in_the_perfect_crystal": -1.52}]}, "−3": {"guest": -1.42, "nearest_neighbours": [{"element": "Zr", "count": 3, "mean_charge": 2.58, "in_the_perfect_crystal": 2.77}, {"element": "Si", "count": 2, "mean_charge": 3.18, "in_the_perfect_crystal": 3.32}, {"element": "O", "count": 4, "mean_charge": -1.48, "in_the_perfect_crystal": -1.52}]}}}, "second_code": {"method": "Our DFT code repeated the stable states in r²SCAN as single points on VASP's structures and spins, with its own PAW files and its own energies of the elements. It then searched each for a lower electronic state, with the spin free and the atoms held. The structures, the band edges, any change in a larger supercell and any hydrogen-like estimate are taken from the first calculation, so those aren't checked.", "levels_above_valence_band": {"(+5/+3)": {"VASP_eV": 1.7, "dft_eV": 1.78, "difference_as_percent_of_the_gap": 1.2}, "(+3/+1)": {"VASP_eV": 3.65, "dft_eV": 3.69, "difference_as_percent_of_the_gap": 0.6}, "(+1/−1)": {"VASP_eV": 3.97, "dft_eV": 3.97, "difference_as_percent_of_the_gap": 0.0}, "(−1/−3)": {"VASP_eV": 5.03, "dft_eV": 5.04, "difference_as_percent_of_the_gap": 0.1}}, "formation_energy_from_the_elements_in_mid_gap": {"VASP_eV": 6.86, "dft_eV": 6.74, "difference_as_percent": -1.8}, "search_by_charge": {"+5": "It found no state more than 0.05 eV lower.", "+3": "It found no state more than 0.05 eV lower.", "+1": "It found no state more than 0.05 eV lower.", "−1": "It found no state more than 0.05 eV lower.", "−3": "It found no state more than 0.05 eV lower."}}, "g0w0": {"method": "Our DFT code ran G₀W₀ from r²SCAN, without spin–orbit coupling, on the host's own cell, with a k-mesh of 3×3×3, and on the defect's closed shells, with the supercell's 96 sites and one k-point. A closed shell's quasiparticle gives the level with the atoms held, and our own code corrects that for the cell's size, taking its charge as a point. VASP's energy of the relaxation that follows is added where an electron leaves, and subtracted where one arrives. A level that takes several electrons at once is the mean of its steps. These levels weren't converged in the cell's size or checked against measurements, and a d or f level can depend strongly on the functional from which G₀W₀ starts.", "host's_gap_eV": 7.19, "levels": {"(+5/+3)": {"r²SCAN's_level_as_percent_of_HSE06's_gap": 26, "no_value_in_G₀W₀": "Some of the charge went to a band."}, "(+3/+1)": {"r²SCAN's_level_as_percent_of_HSE06's_gap": 57, "G₀W₀'s_level_above_its_valence_band_eV": 3.97, "as_percent_of_its_gap": 55, "steps": [{"from_charge": 3, "to_charge": 2, "G₀W₀'s_level_with_the_atoms_held_eV": 5.61, "r²SCAN's_relaxation_energy_eV": 1.35, "change_in_a_larger_supercell_eV": 0.19}, {"from_charge": 1, "to_charge": 2, "G₀W₀'s_level_with_the_atoms_held_eV": 2.04, "r²SCAN's_relaxation_energy_eV": 1.54, "change_in_a_larger_supercell_eV": -0.07}]}, "(+1/−1)": {"r²SCAN's_level_as_percent_of_HSE06's_gap": 62, "G₀W₀'s_level_above_its_valence_band_eV": 4.36, "as_percent_of_its_gap": 61, "steps": [{"from_charge": 1, "to_charge": 0, "G₀W₀'s_level_with_the_atoms_held_eV": 6.14, "r²SCAN's_relaxation_energy_eV": 1.62, "change_in_a_larger_supercell_eV": -0.03}, {"from_charge": -1, "to_charge": 0, "G₀W₀'s_level_with_the_atoms_held_eV": 3.1, "r²SCAN's_relaxation_energy_eV": 1.12, "change_in_a_larger_supercell_eV": 0.01}]}, "(−1/−3)": {"r²SCAN's_level_as_percent_of_HSE06's_gap": 78, "G₀W₀'s_level_above_its_valence_band_eV": 5.45, "as_percent_of_its_gap": 76, "steps": [{"from_charge": -1, "to_charge": -2, "G₀W₀'s_level_with_the_atoms_held_eV": 6.9, "r²SCAN's_relaxation_energy_eV": 1.16, "change_in_a_larger_supercell_eV": 0.05}, {"from_charge": -3, "to_charge": -2, "G₀W₀'s_level_with_the_atoms_held_eV": 3.96, "r²SCAN's_relaxation_energy_eV": 1.15}]}}}}, "HSE06": {"method": {"name": "HSE06 supercell at one k-point, with the atoms relaxed from where r²SCAN left them after a search in PBEsol, and also from where the other hybrid did, and corrected for its size, with r²SCAN's changes of energy in a larger supercell of 252 atoms", "program": "Our DFT code, after the semilocal runs in VASP 6.6.1, with our own scripts for the search, the relaxations and the size correction", "known_error": "As it's run here, against 9 measured levels of interstitials (all in Si or Ge), this method was 0.13 eV off on average, or 12% of the gap (28% at worst), where guessing mid-gap is 26% off. Any that it didn't find in the gap (2) count as at its edge. That missed our pass mark, since it lacked over a fifth of the levels. It gave no value for 1 more. The tests of the method as it's run here weren't blind: the calculation, and our rules for which values count, were refined after results on those cases had been seen, though nothing was fitted to them."}, "values": {"host_band_gap_eV": 6.46, "stable_charges": [5, 3, 1, -1, -3], "transition_levels": [{"charges": "+5/+3", "above_valence_band_eV": 1.88, "below_conduction_band_eV": 4.58}, {"charges": "+3/+1", "above_valence_band_eV": 3.81, "below_conduction_band_eV": 2.65}, {"charges": "+1/-1", "above_valence_band_eV": 4.01, "below_conduction_band_eV": 2.44}, {"charges": "-1/-3", "above_valence_band_eV": 5.11, "below_conduction_band_eV": 1.35}]}}, "DD-RSH-CAM": {"method": {"name": "DD-RSH-CAM supercell at one k-point, with the atoms relaxed from where r²SCAN left them after a search in PBEsol, and corrected for its size, with r²SCAN's changes of energy in a larger supercell of 252 atoms", "program": "Our DFT code, after the semilocal runs in VASP 6.6.1, with our own scripts for the search, the relaxations and the size correction", "known_error": "As it's run here, against 9 measured levels of interstitials (all in Si or Ge), this method was 0.23 eV off on average, or 20% of the gap (54% at worst), and mostly too high, where guessing mid-gap is 26% off. Any that it didn't find in the gap (2) count as at its edge. That missed our pass mark, since it lacked over a fifth of the levels. It gave no value for 1 more. The tests of the method as it's run here weren't blind: the calculation, and our rules for which values count, were refined after results on those cases had been seen, though nothing was fitted to them."}, "values": {"host_band_gap_eV": 8.0, "stable_charges": [5, 3, 1, -1, -3, -4], "transition_levels": [{"charges": "+5/+3", "above_valence_band_eV": 3.06, "below_conduction_band_eV": 4.93}, {"charges": "+3/+1", "above_valence_band_eV": 5.0, "below_conduction_band_eV": 2.99}, {"charges": "+1/-1", "above_valence_band_eV": 5.05, "below_conduction_band_eV": 2.95}, {"charges": "-1/-3", "above_valence_band_eV": 6.24, "below_conduction_band_eV": 1.76}, {"charges": "-3/-4", "above_valence_band_eV": 7.81, "below_conduction_band_eV": 0.19}]}}}, "formation_energy_from_the_elements_in_mid_gap": {"about": "The guest comes from its element at 0 K, and any atom that it replaces returns to its own, so no compound limits their chemical potentials. The Fermi level is in the middle of HSE06's gap, and each method has its own lowest charge there. The elements have r²SCAN's structures and magnetic orders in each method, but for weak moments and moves worth under 0.05 eV, and any change that r²SCAN found in a larger supercell is added in each. Unless it's noted otherwise, the r²SCAN and rev-vdW-DF2 values are VASP's, shifted by our DFT code's difference from it on single points in r²SCAN. The HSE06 value comes from the same code and supercells as its levels, with no dispersion forces. The rev-vdW-DF2 value comes from single points in VASP on r²SCAN's structures and spins, at each charge within 0.5 eV of the lowest in r²SCAN. HSE06's and rev-vdW-DF2's formation energies haven't been checked against measurements.", "r²SCAN": {"program": "VASP, shifted towards our DFT code", "charge": 3, "energy_eV": 6.74}, "HSE06": {"program": "our DFT code", "charge": 3, "energy_eV": 6.49, "by_charge_with_fermi_level_at_valence_band_top_eV": {"+5": -6.95, "+3": -3.19, "+1": 4.42, "−1": 12.45, "−3": 22.67}}, "rev-vdW-DF2": {"program": "VASP, shifted towards our DFT code", "charge": 3, "energy_eV": 6.69}, "agreement": {"on_the_sign": "they agree", "spread_eV": 0.25, "spread_as_percent_of_the_mean_size": 4}}, "explaining_quantities": {"about": "These are for the first supercell, and the charges that came out stable, except those whose energy is only an estimate. Each functional relaxes from the last one's structure, and stops once it's predicted to gain under 8 meV more (16 in r²SCAN, after its first step), so distances may be a few hundredths of an Å off its own minimum, or still the last one's. One k-point can split bonds that should be equal, by as much as 6% for a soft centre in a narrow gap, and so a splitting of that size doesn't show a real distortion. A guest's move off its site may be false too. Orbitals are Kohn–Sham ones at the supercell's one k-point, which misses the band edges, and count from that functional's own valence-band top with no correction for the cell's charge, so they aren't transition levels. The nearest atoms needn't all be bonded.", "host_band_edges_on_r²SCAN's_structure_with_the_mean_potentials_aligned": {"r²SCAN": {"valence_band_top_eV": 0.0, "conduction_band_bottom_eV": 5.23}, "HSE06": {"valence_band_top_eV": -0.82, "conduction_band_bottom_eV": 5.63}}, "host_static_permittivity_in_r²SCAN_principal_values": [11.9, 12.6, 12.6], "r²SCAN": {"moments_and_shares": "within VASP's atomic spheres", "by_charge": {"+3": {"nearest_atoms_Å": {"O": [1.75, 1.75, 1.93, 2.15]}, "largest_move_of_a_host_atom_Å": 1.96, "the_cell's_moment_μB": 0, "highest_filled_orbital": {"eV": -0.02, "percent_on_the_guest": 18}, "lowest_empty_orbital": {"eV": 4.47, "percent_on_the_guest": 1}}, "+1": {"nearest_atoms_Å": {"O": [1.98, 2.13, 2.14, 2.25], "Si": [2.31]}, "largest_move_of_a_host_atom_Å": 0.56, "the_cell's_moment_μB": 0, "highest_filled_orbital": {"eV": 2.05, "percent_on_the_guest": 37}, "lowest_empty_orbital": {"eV": 4.51, "percent_on_the_guest": 25}}, "-1": {"nearest_atoms_Å": {"O": [2.03, 2.13], "Si": [2.19], "Zr": [2.54]}, "largest_move_of_a_host_atom_Å": 0.69, "the_cell's_moment_μB": 0, "highest_filled_orbital": {"eV": 2.46, "percent_on_the_guest": 38}, "lowest_empty_orbital": {"eV": 4.79, "percent_on_the_guest": 7}}, "-3": {"nearest_atoms_Å": {"Si": [2.22, 2.36], "O": [2.48, 2.56, 2.58, 2.61], "Zr": [2.55, 2.71, 2.71]}, "largest_move_of_a_host_atom_Å": 0.83, "the_cell's_moment_μB": 0, "highest_filled_orbital": {"eV": 2.73, "percent_on_the_guest": 25}, "lowest_empty_orbital": {"eV": 5.09, "percent_on_the_guest": 3}}}}, "HSE06": {"moments_and_shares": "Hirshfeld's and Voronoi's, in our DFT code", "by_charge": {"+3": {"nearest_atoms_Å": {"O": [1.75, 1.75, 1.92, 2.16]}, "largest_move_of_a_host_atom_Å": 1.96, "the_cell's_moment_μB": 0, "highest_filled_orbital": {"eV": 0.23, "percent_on_the_guest": 24}, "lowest_empty_orbital": {"eV": 5.77, "percent_on_the_guest": 1}}, "+1": {"nearest_atoms_Å": {"O": [1.95, 2.1, 2.13, 2.25], "Si": [2.33]}, "largest_move_of_a_host_atom_Å": 0.54, "the_cell's_moment_μB": 0, "highest_filled_orbital": {"eV": 2.48, "percent_on_the_guest": 38}, "lowest_empty_orbital": {"eV": 5.81, "percent_on_the_guest": 22}}, "-1": {"nearest_atoms_Å": {"O": [2.01, 2.14], "Si": [2.18], "Zr": [2.5]}, "largest_move_of_a_host_atom_Å": 0.74, "the_cell's_moment_μB": 0, "highest_filled_orbital": {"eV": 2.89, "percent_on_the_guest": 41}, "lowest_empty_orbital": {"eV": 6.07, "percent_on_the_guest": 8}}, "-3": {"nearest_atoms_Å": {"Si": [2.22, 2.36], "O": [2.47, 2.56, 2.57, 2.58], "Zr": [2.54, 2.71, 2.71]}, "largest_move_of_a_host_atom_Å": 0.82, "the_cell's_moment_μB": 0, "highest_filled_orbital": {"eV": 3.1, "percent_on_the_guest": 29}, "lowest_empty_orbital": {"eV": 6.18, "percent_on_the_guest": 7}}}}, "DD-RSH-CAM": {"moments_and_shares": "Hirshfeld's and Voronoi's, in our DFT code", "by_charge": {"+3": {"nearest_atoms_Å": {"O": [1.73, 1.73, 1.88, 2.19]}, "largest_move_of_a_host_atom_Å": 1.94, "the_cell's_moment_μB": 0, "highest_filled_orbital": {"eV": 0.52, "percent_on_the_guest": 28}, "lowest_empty_orbital": {"eV": 7.39, "percent_on_the_guest": 1}}, "+1": {"nearest_atoms_Å": {"O": [1.91, 1.95, 2.17], "Si": [2.34]}, "largest_move_of_a_host_atom_Å": 0.53, "the_cell's_moment_μB": 0, "highest_filled_orbital": {"eV": 2.94, "percent_on_the_guest": 40}, "lowest_empty_orbital": {"eV": 7.49, "percent_on_the_guest": 14}}, "-1": {"nearest_atoms_Å": {"O": [1.98, 2.13], "Si": [2.19], "Zr": [2.51]}, "largest_move_of_a_host_atom_Å": 0.75, "the_cell's_moment_μB": 0, "highest_filled_orbital": {"eV": 3.44, "percent_on_the_guest": 42}, "lowest_empty_orbital": {"eV": 7.69, "percent_on_the_guest": 6}}, "-3": {"nearest_atoms_Å": {"Si": [2.23, 2.37], "O": [2.46, 2.55, 2.57, 2.59], "Zr": [2.55, 2.72, 2.72]}, "largest_move_of_a_host_atom_Å": 0.81, "the_cell's_moment_μB": 0, "highest_filled_orbital": {"eV": 3.59, "percent_on_the_guest": 32}, "lowest_empty_orbital": {"eV": 7.63, "percent_on_the_guest": 8}}, "-4": {"nearest_atoms_Å": {"Si": [2.27, 2.27], "O": [2.55, 2.56, 2.68, 2.69, 2.7, 2.71], "Zr": [2.6, 2.6]}, "largest_move_of_a_host_atom_Å": 0.87, "the_cell's_moment_μB": 1, "moment_on_the_guest_μB": 0.04, "highest_filled_orbital": {"eV": 6.01, "percent_on_the_guest": 7}, "lowest_empty_orbital": {"eV": 7.58, "percent_on_the_guest": 7}}}}}, "structure": {"host": {"relaxed_in": "r²SCAN", "relaxed_by": "our DFT code", "origin_choice": 2, "cell": {"a": 6.623, "c": 5.988}, "sites": [["Zr", "4a", 0, 0.75, 0.125], ["Si", "4b", 0, 0.25, 0.375], ["O", "16h", 0, 0.066, 0.1958]], "starting_structure": "a measured one from the Crystallography Open Database"}, "defect_in_r²SCAN": {"supercell_vectors_Å": [[6.623, -6.623, 5.988], [6.623, 6.623, 5.988], [-6.623, -6.623, 5.988]], "the_16_nearest_atoms_from_the_guest_by_charge_Å": {"+5": [["O", 1.2, -0.05, -1.14], ["O", -0.05, 1.2, 1.14], ["O", -1.68, 0.01, -0.53], ["O", 0.02, -1.68, 0.53], ["Si", -2.03, 1.39, -1.55], ["Si", 1.39, -2.03, 1.55], ["O", -2.12, -0.81, 1.87], ["O", -0.8, -2.12, -1.87], ["O", 1.39, -0.78, 2.55], ["O", -0.78, 1.4, -2.55], ["Zr", -2.22, 1.35, 1.65], ["Zr", 1.35, -2.22, -1.65], ["O", 1.44, 2.53, -1.15], ["O", 2.53, 1.44, 1.15], ["Zr", -2.22, -2.22, 0.0], ["O", -2.12, 2.43, -0.35]], "+3": [["O", -1.7, -0.28, -0.32], ["O", 0.27, 1.67, 0.45], ["O", 0.29, 0.68, -1.78], ["O", -0.75, -0.33, 1.99], ["Zr", 1.74, -1.91, 0.34], ["O", 0.66, -1.82, -1.78], ["O", 2.72, -0.32, -0.36], ["O", 1.78, -0.68, 2.06], ["O", -0.04, -2.78, 0.51], ["Si", 0.49, -0.59, -2.85], ["Si", 0.48, -0.51, 3.06], ["Zr", 0.41, 2.89, -1.48], ["Si", -2.91, -0.42, -1.45], ["Si", 0.38, 2.87, 1.59], ["Zr", -2.87, -0.46, 1.64], ["O", -1.69, 2.84, -1.01]], "+1": [["O", -0.26, -1.96, -0.1], ["O", -1.33, 0.69, -1.51], ["O", -0.13, 2.1, 0.42], ["O", 1.78, -0.16, 1.36], ["Si", -1.51, -1.43, 1.01], ["Zr", 2.01, -1.47, -0.64], ["Si", -1.47, 2.05, -0.56], ["O", 2.32, 0.78, -0.98], ["O", -1.65, -0.25, 2.18], ["O", 0.67, -1.41, -2.48], ["Zr", -1.47, -1.54, -2.11], ["O", -2.65, -1.43, -0.15], ["Zr", 2.07, 2.02, 0.93], ["O", -2.61, 1.95, 0.56], ["Si", 1.88, -1.41, 2.44], ["Zr", -1.42, 1.91, 2.52]], "-1": [["O", 2.01, -0.21, -0.16], ["O", -2.09, -0.18, 0.4], ["Si", 1.33, -1.41, 1.01], ["Zr", 1.38, 2.06, -0.57], ["Si", -2.05, -1.51, -0.62], ["O", -0.81, 2.35, -1.01], ["O", -0.93, -1.8, -1.78], ["Zr", 1.32, -1.31, -1.97], ["O", 0.16, -1.72, 2.21], ["O", 0.1, 2.41, 1.45], ["O", 1.36, 0.79, -2.48], ["O", 1.39, -2.62, -0.09], ["Zr", -1.95, 2.05, 0.93], ["O", -2.04, -2.61, 0.56], ["Si", 1.31, 2.04, 2.45], ["Zr", -1.96, -1.4, 2.48]], "-3": [["Si", 1.39, 1.71, -0.28], ["Si", 1.28, -1.6, 1.16], ["O", 0.25, -2.47, 0.12], ["Zr", -1.89, -1.68, -0.31], ["O", 0.36, 2.33, 0.99], ["O", 1.97, 0.63, -1.55], ["O", -2.44, 0.44, -0.82], ["Zr", -1.83, 1.61, 1.17], ["Zr", 1.36, -1.6, -1.72], ["O", -2.24, -0.44, 1.69], ["O", 1.53, -0.45, 2.4], ["O", -0.7, -1.8, -2.28], ["O", 2.63, -1.65, 0.17], ["Si", -1.98, 1.63, -1.8], ["O", 2.66, 1.69, 0.79], ["O", -0.71, 1.56, -2.83]]}}}, "notes": {"on all the methods": ["Charges from +5 to −5 were calculated, in a supercell of 96 atoms whose images lie 11.1 Å apart. There, at one mean-value k-point, away from Γ, VASP relaxed 184 defect structures with PBEsol, and then, with r²SCAN, the best at each charge that the defect held. A relaxation stops, often at its first step in the second functional, once it is predicted to gain under 4 meV more in the first or 8 meV in the second (16 after its first step), and that gain is counted. One that runs out of steps may have up to 50 meV left. The size correction (after Kumagai and Oba) uses a static permittivity of 11.9 to 12.6 by axis. Of the structures in PBEsol, 104 began from random places, at charges of +5, +4, +3, +2, +1, 0, −1, −2, −3 and −4. Where PBEsol left other forms near the best there, the lowest few were relaxed in r²SCAN too. Last, 16 in PBEsol began from the best structure of a nearby charge, which led to a lower state at a charge of +2. That stage, with its finds carried to nearby charges, lowered the first supercell's own state by 0.32 eV at +5, 0.49 eV at +4, 0.35 eV at +3, 0.23 eV at +2 and 0.15 eV at −1. Since the first supercell's size can decide between close structures, one more of them, at a charge of +3, was relaxed in r²SCAN in a larger one too. No clearly lower state came of that.", "Only its likeliest places and some random ones were calculated, so a lower one may have been missed.", "A guest that takes a host atom's site, and leaves that atom between the others, can count as this defect too, but the search often misses such forms. The values aren't compared with those of the two as separate defects, which may cost less.", "Only the nearest neighbours are listed, so longer bonds may be left out.", "Every value leaves out spin–orbit coupling, which in r²SCAN hardly changes the host's gap.", "The host was relaxed with its symmetry kept. On a coarser k-mesh that both codes took, VASP's gap with the supercell's PAW files differs from our DFT code's in HSE06 by +0.007 eV (+0.1%), and in DD-RSH-CAM by +0.024 eV (+0.3%).", "DD-RSH-CAM's share of exact exchange comes from the electronic permittivity in r²SCAN, and wasn't made self-consistent. Fitted to the screening in the random-phase approximation on r²SCAN's bands, its inverse range is 1.47 Å⁻¹.", "The search can still miss a lower structure. In 91 settled defects of a random sample, twelve further random starting structures at each charge that they held lowered the least energy at some Fermi level by over 0.1 eV in 11, in r²SCAN's first supercell. The median of those falls was 0.4 eV (17% of the gap), and the largest 1.9 eV. Counting unstable charges too, 27 of 424 states fell by over 0.1 eV. This record's values include no such further random structures.", "At a charge of +5, +4, +3, +2 and −1, the search's last stage replaced its earlier state, for a gain of under 0.5 eV. That earlier state could still be the lower in a larger supercell or a hybrid.", "To scale any error here, 0.1 eV is 1.6% of this crystal's gap in HSE06. The tests and other runs of ours that the methods' notes cite mostly used earlier builds of the programs."], "on r²SCAN": ["Aligned by the mean electrostatic potential, HSE06's valence-band top lies 0.82 eV below r²SCAN's, and its conduction-band bottom 0.40 eV above r²SCAN's, whose gap is 5.23 eV with the supercell's settings. Unless it is said below, a deep level stays put while those edges move, so its depth changes by that edge's shift.", "With r²SCAN, VASP also relaxed the states that are stable or nearly so in a larger supercell, of 252 atoms whose images lie 14.5 Å apart, and corrected them likewise. That changed their energies by +0.06 eV at +5, +0.09 eV at +4, −0.16 eV at +3, +0.02 eV at +2, −0.05 eV at +1, −0.09 eV at 0, −0.07 eV at −1, −0.03 eV at −2, −0.03 eV at −3 and +0.09 eV at −4. The results include those changes, while the structures and the relaxation that follows a capture are the first cell's. Any other charge takes the change of the nearest one that was repeated. A still larger cell might move (+5/+3) and the formation energy by up to as much again, either way.", "The level (+5/+3) takes more than one electron at once (negative U), and there the charge +4 lies 0.33 eV higher. The level (+3/+1) takes more than one electron at once (negative U), and there the charge +2 lies 0.36 eV higher. The level (+1/−1) takes more than one electron at once, but there the charge 0 lies 0.04 eV higher, so near that a negative U isn't shown. The level (−1/−3) takes more than one electron at once (negative U), and there the charge −2 lies 0.26 eV higher.", "At a charge of −3, it has 2 Si at 2.22 to 2.36 Å, 4 O at 2.48 to 2.61 Å and 3 Zr at 2.55 to 2.71 Å, and 3 O atoms have moved 0.6 to 0.8 Å away from it. At a charge of −1, it has 2 O at 2.03 to 2.13 Å and 1 Si at 2.19 Å. At a charge of +1, it has 4 O at 1.98 to 2.25 Å and 1 Si at 2.31 Å.", "At a charge of −5 it or the atoms near it can rearrange, but the best such structure that was found misses being stable by 0.67 eV where it comes nearest: it has 2 Si at 2.24 Å, 4 Zr at 2.57 to 2.97 Å and 6 O at 2.61 to 2.72 Å, and 2 O atoms have moved 0.9 Å away from it.", "At a charge of +1 the defect can capture a hole from the valence-band top, which frees 3.29 eV. Of that relaxation, 0.44 eV is the correction for the cell's size, mostly for the ions' polarisation beyond it. The motion and its forces are only those within the cell. An atom moves by 1.5 Å or more, even to the nearest copy of the final structure. Any error in HSE06's gap passes into these energies. This capture is at the level (+2/+1), 3.29 eV above the valence-band top and 3.16 eV below the conduction-band bottom. That isn't among the levels above, since the state at a charge of +2 misses being stable by 0.36 eV where it comes nearest. In that state, with one unpaired electron and 52% of the atoms' spin on one As, it has 2 O at 1.79 Å, and one Si atom has moved 1.8 Å away from it. One pair of parabolas doesn't describe so long a move, so the phonons' energy, the Huang–Rhys factor and the barrier can't be trusted. The hole is taken from its band's edge, though by this method it first traps itself in this crystal, by 0.32 eV, which would lower the zero-phonon line by as much. In our tests of an earlier version of this method in GaN, emission peaks were 0.15 to 0.9 eV too low, or 4 to 26% of its gap.", "At a charge of +5 the correction for the cell's size is 4.4 eV. It takes the charge as a point, and hasn't been tested here at so high a charge, so what rests on that state is less sure than usual.", "With the Fermi level less than 1.27 eV above the valence-band top its energy is below zero, so it would form until it had pushed the Fermi level back.", "The size correction reaches 4.4 eV in the first supercell, so the energy at a charge of +5, +4, +3 and −5 is less sure. HSE06 often makes so wide a gap too narrow, by a few tenths of an eV or, in the widest, by over 2 eV, so levels may lie further from one edge or both than is given, and one just inside the true gap may be missed. The edges' error also passes into the formation energies of charged states, and of those with a shallow or localised carrier.", "The chemical potentials rest on energies at 0 K in r²SCAN, by our DFT code, of the elements, the host and any competing phases, each relaxed within its symmetry and searched for lower magnetic states in small cells. Those phases were picked from lists of known and predicted crystals by earlier calculations and learned potentials' estimates, so one may have been missed. Unmeasured cells that seem to be only the host with a little of the guest weren't counted.", "At a charge of +3 it has in effect taken one Zr's site in the first supercell, so the atom without a site is the host's."], "on HSE06": ["Our DFT code then relaxed the perfect cell and twelve of the defect's structures in HSE06, on the same lattice. The perfect cell's atoms moved by up to 0.01 Å, which gained 0.01 eV, and the defect's structures were given the same moves beforehand. The valence-band top and the gap of 6.46 eV are HSE06's by our DFT code for the crystal's own cell, whose atoms were relaxed likewise, but on a k-mesh and with its symmetry kept. That widened the gap by 0.01 eV.", "At each structure's end our DFT code searched for a lower electronic state, with the net spin free. The atoms were held in that search, so it can miss a state that is lower only once they have moved. For the states that count it found none more than 0.03 eV lower.", "At a charge of −5 the defect was also relaxed from the structure and spin that it has in DD-RSH-CAM, which gave no clearly lower state that it holds tightly.", "With r²SCAN, VASP also relaxed the states that are stable or nearly so in a larger supercell, of 252 atoms whose images lie 14.5 Å apart, and corrected them likewise. That changed their energies by +0.06 eV at +5, +0.09 eV at +4, −0.16 eV at +3, +0.02 eV at +2, −0.05 eV at +1, −0.09 eV at 0, −0.07 eV at −1, −0.03 eV at −2, −0.03 eV at −3 and +0.09 eV at −4. HSE06 wasn't run in that cell, and its energies at those charges are given the same changes. A still larger cell might move a level by up to as much again, either way. Any other charge takes the change of the nearest one that was repeated.", "As the Fermi level rises through the gap, the defect's charge goes from +5 to +3, then +1, then −1, then −3. (+5/+3) lies 1.88 eV above the valence-band top and 4.58 eV below the conduction-band bottom. It takes more than one electron at once (negative U), and there the charge +4 lies 0.53 eV higher. (+3/+1) lies 3.81 eV above the valence-band top and 2.65 eV below the conduction-band bottom. It takes more than one electron at once (negative U), and there the charge +2 lies 0.41 eV higher. (+1/−1) lies 4.01 eV above the valence-band top and 2.44 eV below the conduction-band bottom. It takes more than one electron at once (negative U), and there the charge 0 lies 0.11 eV higher. (−1/−3) lies 5.11 eV above the valence-band top and 1.35 eV below the conduction-band bottom. It takes more than one electron at once (negative U), and there the charge −2 lies 0.33 eV higher.", "Counting from the valence-band top, the study from r²SCAN's energies, in HSE06's gap of 6.45 eV on r²SCAN's structure, has (+5/+3) at 1.70 eV; (+3/+1) at 3.65 eV; (+1/−1) at 3.97 eV; (−1/−3) at 5.03 eV.", "At a charge of −3, it has 2 Si at 2.22 to 2.36 Å, 4 O at 2.47 to 2.58 Å and 3 Zr at 2.54 to 2.71 Å, and 2 O atoms have moved 0.7 to 0.8 Å away from it. At a charge of −1, it has 2 O at 2.01 to 2.14 Å and 1 Si at 2.18 Å, and one O atom has moved 0.7 Å away from it. At a charge of +1, it has 4 O at 1.95 to 2.25 Å and 1 Si at 2.33 Å.", "At a charge of −5 it can rearrange, but the best such structure that was found misses being stable by 0.79 eV where it comes nearest: it has 2 Si at 2.23 Å, 4 Zr at 2.55 to 2.94 Å and 6 O at 2.60 to 2.72 Å, and 2 O atoms have moved 0.9 Å away from it.", "The defect's own relaxation in HSE06 gained 0.04 eV at +5, 0.03 eV at +4, 0.03 eV at +3, 0.02 eV at +2, 0.03 eV at +1, 0.02 eV at 0, 0.05 eV at −1, 0.03 eV at −2, 0.02 eV at −3, 0.02 eV at −4 and 0.05 eV at −5.", "The following capture's numbers are only for information, and aren't settled, since one of its two states isn't counted as stable. At a charge of +1 the defect can capture a hole from the valence-band top, which frees 3.40 eV. The atoms then rearrange, by 13.3 amu^½ Å in mass-weighted distance, and give 1.72 eV to phonons, so the emission peaks at 1.68 eV. Of that relaxation, 0.46 eV is the correction for the cell's size, mostly for the ions' polarisation beyond it. The motion and its forces are only those within the cell. An atom moves by 1.5 Å or more, even to the nearest copy of the final structure. By the forces that set off that motion, the phonons' mean energy is 56 meV, and so the Huang–Rhys factor is 30. That makes the band 0.73 eV wide at half its height in the cold, and 0.82 eV at 300 K. The two states' parabolas cross 0.41 eV up, which is the classical barrier to capture without light. Any error in HSE06's gap passes into these energies. This capture is at the level (+2/+1), 3.40 eV above the valence-band top and 3.06 eV below the conduction-band bottom. That isn't among the levels above, since the state at a charge of +2 misses being stable by 0.41 eV where it comes nearest. In that state, with one unpaired electron and 51% of the atoms' spin on one As, it has 2 O at 1.77 Å, and one Si atom has moved 1.8 Å away from it.", "At a charge of +5 the correction for the cell's size is 3.2 eV. It takes the charge as a point, and hasn't been tested here at so high a charge, so what rests on that state is less sure than usual.", "HSE06 often makes so wide a gap too narrow, by a few tenths of an eV or, in the widest, by over 2 eV, so levels may lie further from one edge or both than is given, and one just inside the true gap may be missed.", "At a charge of +3 it has pushed one Zr so far that it may have taken that atom's site, and left that atom as the interstitial. The two may then cost less apart."], "on DD-RSH-CAM": ["Our DFT code then relaxed the perfect cell and eleven of the defect's structures in DD-RSH-CAM, on the same lattice. The perfect cell's atoms moved by up to 0.01 Å, which gained 0.12 eV, and the defect's structures were given the same moves beforehand. The valence-band top and the gap of 8.00 eV are DD-RSH-CAM's by our DFT code for the crystal's own cell, whose atoms were relaxed likewise, but on a k-mesh and with its symmetry kept. That narrowed the gap by 0.01 eV. DD-RSH-CAM's share of exact exchange falls from 100% at short range to 26% at long range, which is the inverse of the crystal's electronic permittivity, and is half way between at 0.3 Å. Where a band edge is made of d levels whose shell isn't full, DD-RSH-CAM's gap can be far too wide: by 1 to 3 eV in the monoxides from MnO to NiO (Liu et al., 2020, J. Phys.: Condens. Matter 32, 015502). In our tests it is 0.7 eV too wide in TiO₂, whose shell is empty, and in LiCoO₂, whose cobalt has no moment, it is 6.5 eV where HSE06 gives 4.2.", "At each structure's end our DFT code searched for a lower electronic state, with the net spin free. The atoms were held in that search, so it can miss a state that is lower only once they have moved. At a charge of −5 the state that counts is that search's, with opposed moments and no net spin, and lies 0.18 eV below the state with no net spin from which the search began, which is part of its gain on relaxing.", "With r²SCAN, VASP also relaxed the states that are stable or nearly so in a larger supercell, of 252 atoms whose images lie 14.5 Å apart, and corrected them likewise. That changed their energies by +0.06 eV at +5, +0.09 eV at +4, −0.16 eV at +3, +0.02 eV at +2, −0.05 eV at +1, −0.09 eV at 0, −0.07 eV at −1, −0.03 eV at −2, −0.03 eV at −3 and +0.09 eV at −4. DD-RSH-CAM wasn't run in that cell, and its energies at those charges are given the same changes. A still larger cell might move a level by up to as much again, either way. Any other charge takes the change of the nearest one that was repeated.", "As the Fermi level rises through the gap, the defect's charge goes from +5 to +3, then +1, then −1, then −3, then −4. (+5/+3) lies 3.06 eV above the valence-band top and 4.93 eV below the conduction-band bottom. It takes more than one electron at once (negative U), and there the charge +4 lies 0.66 eV higher. (+3/+1) lies 5.00 eV above the valence-band top and 2.99 eV below the conduction-band bottom. It takes more than one electron at once (negative U), and there the charge +2 lies 0.40 eV higher. (+1/−1) lies 5.05 eV above the valence-band top and 2.95 eV below the conduction-band bottom. It takes more than one electron at once (negative U), and there the charge −2 lies 0.37 eV higher. (−3/−4) lies 7.81 eV above the valence-band top and 0.19 eV below the conduction-band bottom.", "Counting from the valence-band top, the study from r²SCAN's energies, in HSE06's gap of 6.4 eV, has (+5/+3) at 1.70 eV; (+3/+1) at 3.65 eV; (+1/−1) at 3.97 eV; (−1/−3) at 5.03 eV. That puts (+5/+3) 4.74 eV, (+3/+1) 2.80 eV, (+1/−1) 2.48 eV and (−1/−3) 1.42 eV below HSE06's conduction-band bottom.", "At a charge of −3, it has 2 Si at 2.23 to 2.37 Å, 4 O at 2.46 to 2.59 Å and 3 Zr at 2.55 to 2.72 Å, and 2 O atoms have moved 0.7 to 0.8 Å away from it. At a charge of −4, with one unpaired electron and 59% of the atoms' spin on two Zr, it has 2 Si at 2.27 Å, 6 O at 2.55 to 2.71 Å and 4 Zr at 2.60 to 3.02 Å, and 2 O atoms have moved 0.9 Å away from it. At a charge of −1, it has 2 O at 1.98 to 2.13 Å and 1 Si at 2.19 Å, and one O atom has moved 0.8 Å away from it. At a charge of +1, it has 3 O at 1.91 to 2.17 Å.", "The defect's own relaxation in DD-RSH-CAM gained 0.17 eV at +5, 0.14 eV at +4, 0.12 eV at +3, 0.10 eV at +2, 0.12 eV at +1, 0.06 eV at 0, 0.13 eV at −1, 0.09 eV at −2, 0.06 eV at −3, 0.08 eV at −4 and 0.31 eV at −5.", "The following capture's numbers are only for information, and aren't settled, since one of its two states isn't counted as stable. At a charge of +1 the defect can capture a hole from the valence-band top, which frees 4.61 eV. The atoms then rearrange, by 13.6 amu^½ Å in mass-weighted distance, and give 1.99 eV to phonons, so the emission peaks at 2.61 eV. Of that relaxation, 0.48 eV is the correction for the cell's size, mostly for the ions' polarisation beyond it. The motion and its forces are only those within the cell. An atom moves by 1.5 Å or more, even to the nearest copy of the final structure. By the forces that set off that motion, the phonons' mean energy is 57 meV, and so the Huang–Rhys factor is 35. That makes the band 0.79 eV wide at half its height in the cold, and 0.89 eV at 300 K. The two states' parabolas cross 0.86 eV up, which is the classical barrier to capture without light. Any error in DD-RSH-CAM's gap passes into these energies. This capture is at the level (+2/+1), 4.61 eV above the valence-band top and 3.39 eV below the conduction-band bottom. That isn't among the levels above, since the state at a charge of +2 misses being stable by 0.40 eV where it comes nearest. In that state, with one unpaired electron and 52% of the atoms' spin on one As, it has 2 O at 1.77 Å, and one Si atom has moved 1.9 Å away from it.", "That near the conduction-band bottom, and at so high a charge, (−3/−4) may not lie in the gap at all, given the error of the correction for the cell's size. At a charge of +5 the correction for the cell's size is 3.2 eV. It takes the charge as a point, and hasn't been tested here at so high a charge, so what rests on that state is less sure than usual.", "In the study in r²SCAN, the last electron at a charge of −4 is bound hardly more deeply, if at all, than one that traps itself in the perfect crystal, which gains 0.57 eV with its self-interaction avoided. So it may belong or pass to the host, and that charge may not be stable."]}, "run_times": ["HSE06 single point, with a search for lower states, in our DFT code, 2 runs (96 to 97 atoms): 385 to 586 s each on 8 vCPUs (AMD EPYC, Intel Xeon).", "HSE06 relaxation, with a search for lower states, in our DFT code, 14 runs (96 to 97 atoms): 219 to 5,965 s each on 8 vCPUs (AMD EPYC, Intel Xeon).", "HSE06 band edges of the host in our DFT code (12 atoms): 14 s on 16 vCPUs (AMD EPYC).", "HSE06 relaxation of the host's own cell in our DFT code (12 atoms): 37 s on 8 vCPUs (Intel Xeon).", "HSE06 band edges of the host in our DFT code (12 atoms): 145 s on 8 vCPUs (Intel Xeon).", "DD-RSH-CAM single point, with a search for lower states, in our DFT code, 2 runs (96 to 97 atoms): 621 to 680 s each on 8 vCPUs (AMD EPYC).", "DD-RSH-CAM relaxation, with a search for lower states, in our DFT code, 13 runs (96 to 97 atoms): 500 to 6,708 s each on 8 vCPUs (AMD EPYC, Intel Xeon).", "DD-RSH-CAM band edges of the host in our DFT code (12 atoms): 18 s on 16 vCPUs (AMD EPYC).", "DD-RSH-CAM relaxation of the host's own cell in our DFT code (12 atoms): 68 s on 8 vCPUs (AMD EPYC).", "DD-RSH-CAM band edges of the host in our DFT code (12 atoms): 216 s on 8 vCPUs (Intel Xeon).", "HSE06 single point of a reference in our DFT code (2 atoms): 57 s on 8 vCPUs (AMD EPYC).", "r²SCAN single point, with a search for lower states, in our DFT code, 6 runs (96 to 97 atoms): 43 to 132 s each on 8 vCPUs (AMD EPYC, Intel Xeon).", "r²SCAN single point of a reference in our DFT code (2 atoms): 6 s on 8 vCPUs (AMD EPYC).", "G₀W₀ of the host in our DFT code (12 atoms): 8 s on 16 vCPUs (AMD EPYC).", "G₀W₀ of a doped supercell in our DFT code, 5 runs (97 atoms): 97 to 116 s each on 16 vCPUs (Intel Xeon)."]}